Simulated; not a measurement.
{"property": "how strain changes a point defect's energies", "host": "rock-salt TaC", "formula": "TaC", "defect": "Mo on a site of Ta", "symbol": "Mo_Ta", "method": "Plane-wave PAW DFT, in a supercell of 128 sites with 6×6×6 k-points, Methfessel–Paxton smearing of 0.2 eV and the defect's own symmetry, at 0 K and without vibrations, dispersion or spin–orbit coupling. It started on that site and was rattled and relaxed, and no other site was searched. PBEsol relaxed the atoms to 0.005 eV/Å without strain, and to 0.01 at each strain of the series. r²SCAN and RPBE each moved the atoms again, without strain. Each method has its own lattice and elastic constants, and its cutoff's middle is 390 eV in PBEsol, 450 eV in r²SCAN and 390 eV in RPBE. Each relaxed cell was searched for lower electronic states of that symmetry. A strained one starts from the unstrained structure and magnetic order, so another form may come lower under strain. Dipoles come from the stress less the perfect supercell's, averaged over the defect's own symmetry.", "known_error": "On about 4×4×4 k-points the main method (PBEsol, or RPBE in Fe, Co and Ni) missed 63 measured volumes of solutes and vacancies in elemental metals by just over 25% of their mean size on average, with every clear sign right, which narrowly fails a mark that was set beforehand. It was worst in iron and for both vacancies that were checked, whose contractions came out about twice the measured ones. No compound was checked. The series' departures from straight lines depend on the k-mesh, and are unsure.", "definitions": "Strain and stress are positive in tension. The conventional cell's a lies along x and its b in the plane of x and y, and tensors are listed as xx, yy, zz, yz, xz and xy. The elastic dipole is minus the formation energy's slope in the strain, with the atoms' chemical potentials fixed. The relaxation volume is that energy's slope in the pressure, where 1 Å³ is 6.24 meV/GPa. It's the crystal's change of volume at a fixed number of sites. An atom's listed neighbours are only its nearest, and may leave out bonds that are over about a tenth longer. Under biaxial strain the crystal is a film on the named plane with a free face, and under uniaxial stress a bar along the named direction with free sides, both by linear elasticity.", "notes": [], "host_crystal": {"space_group": "Fm-3m", "a_b_c_Å": {"PBEsol": [4.439, 4.439, 4.439], "r²SCAN": [4.462, 4.462, 4.462], "RPBE": [4.495, 4.495, 4.495]}, "volume_per_atom_Å3": {"PBEsol": 10.93, "r²SCAN": 11.1, "RPBE": 11.36}, "bulk_modulus_GPa": {"PBEsol": 341, "r²SCAN": 336, "RPBE": 310}, "elastic_constants_in_PBEsol_GPa": {"C11": 774, "C12": 125, "C44": 185}}, "structure_in_PBEsol": {"point_group_within_0.04_Å": "m-3m", "in_words": "One Mo has 6 C at 2.23 Å, and lies on a site of Ta, which in the perfect crystal has 6 neighbours at a mean 2.22 Å.", "nearest_atoms_Å": ["Mo 0.00 0.00 0.00", "C 2.23 0.00 0.00", "C 0.00 0.00 -2.23", "C 0.00 0.00 2.23", "C 0.00 -2.23 0.00", "C 0.00 2.23 0.00", "C -2.23 0.00 0.00"]}, "Bader_charges_and_volumes_in_PBEsol": "Mo +1.30 e and 11.7 Å³; the perfect host's C -1.86 e and 10.9 Å³; the perfect host's Ta +1.86 e and 10.9 Å³", "elastic_dipole_eV": {"PBEsol": [-3.0, -3.0, -3.0, 0.0, 0.0, 0.0], "r²SCAN": [-2.6, -2.6, -2.6, 0.0, 0.0, 0.0], "RPBE": [-2.8, -2.8, -2.8, 0.0, 0.0, 0.0]}, "relaxation_volume_Å3": {"PBEsol": -1.4, "r²SCAN": -1.3, "RPBE": -1.4}, "slopes_of_the_formation_energy": {"meV_per_%_of_biaxial_strain": {"(0 0 1)": {"PBEsol": 51, "r²SCAN": 43, "RPBE": 45}}, "meV_per_%_of_strain_under_uniaxial_stress": {"[1 0 0]": {"PBEsol": 22, "r²SCAN": 18, "RPBE": 19}}}, "agreement_of_the_methods": "Each of the defect's volumes and slopes has 3 methods. Of the 3 that aren't close to zero, they agree on every sign, and their range is a median 15% of the largest size.", "series_in_PBEsol": {"hydrostatic_pressure": {"volume_change_%": [-1.5, 0.0, 1.5], "pressure_GPa": [5.29, 0.0, -4.95], "defect": {"change_in_formation_energy_meV": [-47, 0, 45], "mean_distance_from_Mo_to_its_6_nearest_C_Å": [2.213, 2.225, 2.237]}}, "biaxial_strain_on_(0 0 1)": {"strain_%": [-2.0, -1.0, 0.0, 1.0, 2.0], "stress_GPa": [-19.39, -9.12, 0.0, 8.07, 15.18], "volume_change_per_unit_strain": 1.68, "defect": {"change_in_formation_energy_meV": [-124, -55, 0, 48, 84], "mean_distance_from_Mo_to_its_6_nearest_C_Å": [2.2, 2.212, 2.225, 2.239, 2.253]}}, "uniaxial_stress_along_[1 0 0]": {"strain_%": [-1.0, 0.0, 1.0], "stress_GPa": [-7.78, 0.0, 7.0], "volume_change_per_unit_strain": 0.72, "defect": {"change_in_formation_energy_meV": [-23, 0, 20], "mean_distance_from_Mo_to_its_6_nearest_C_Å": [2.219, 2.225, 2.231]}}}, "run_times": ["PBEsol relaxation, in the DFT code (128 atoms): 68 s on 32 vCPUs (AMD EPYC).", "PBEsol relaxation and search for lower states of the perfect supercell, in the DFT code (128 atoms): 142 s on 32 vCPUs (Intel Xeon).", "PBEsol relaxation and search for lower states, in the DFT code (128 atoms): 848 s on 32 vCPUs (AMD EPYC).", "PBEsol relaxations and searches for lower states under strain of the perfect supercell, in the DFT code, 3 runs (128 atoms): 517 to 1,836 s each on 32 vCPUs (AMD EPYC, Intel Xeon).", "PBEsol relaxations and searches for lower states under strain, in the DFT code, 3 runs (128 atoms): 1,055 to 3,153 s each on 32 vCPUs (AMD EPYC).", "r²SCAN relaxation and search for lower states of the perfect supercell, in the DFT code (128 atoms): 193 s on 32 vCPUs (AMD EPYC).", "r²SCAN relaxation and search for lower states, in the DFT code (128 atoms): 1,025 s on 32 vCPUs (AMD EPYC).", "RPBE relaxation and search for lower states of the perfect supercell, in the DFT code (128 atoms): 167 s on 32 vCPUs (Intel Xeon).", "RPBE relaxation and search for lower states, in the DFT code (128 atoms): 345 s on 32 vCPUs (AMD EPYC)."]}